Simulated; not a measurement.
{"formula": "C12H19NOZn", "space_group": "P-1", "property": "effective masses", "method": {"name": "r²SCAN+rVV10 without spin–orbit coupling or phonons, as the bare bands' conductivity masses, averaged over each edge's carriers at 300 K", "program": "The DFT code and BoltzTraP2 26.3.1"}, "notes": ["A carrier's mass is the harmonic mean over directions.", "The distance to the next band is the least at one k-point, among the states within 0.1 eV of the edge.", "Values are capped at 50 mₑ. A heavier mass is only rough, and the interpolation's noise can make it far too light.", "Coordinates of k are in the reciprocal axes of the conventional cell.", "The remaining notes are on the crystal's structure and ground state.", "In a crystal of molecules, the gap in r²SCAN+rVV10 was typically 35 to 45% narrower than by G₀W₀ in our tests."], "structure": {"cell": {"a": 8.887, "b": 8.949, "c": 9.297, "alpha": 96.12, "beta": 114.89, "gamma": 114.07}, "sites": [["N", "2i", 0.1796, 0.4323, 0.2183], ["H", "2i", 0.0086, 0.2752, 0.7471], ["H", "2i", 0.0647, 0.1524, 0.3131], ["H", "2i", 0.1127, 0.788, 0.7492], ["H", "2i", 0.1303, 0.9288, 0.1218], ["H", "2i", 0.1352, 0.0049, 0.4293], ["H", "2i", 0.1543, 0.9761, 0.883], ["H", "2i", 0.1694, 0.2489, 0.6221], ["H", "2i", 0.1752, 0.5381, 0.6559], ["H", "2i", 0.19, 0.6915, 0.5546], ["H", "2i", 0.2547, 0.5839, 0.9254], ["H", "2i", 0.2938, 0.9636, 0.5894], ["H", "2i", 0.299, 0.1925, 0.79], ["H", "2i", 0.3414, 0.0213, 0.4302], ["H", "2i", 0.3409, 0.7672, 0.3352], ["H", "2i", 0.3965, 0.4105, 0.7931], ["H", "2i", 0.4048, 0.8113, 0.1819], ["H", "2i", 0.4268, 0.8451, 0.8711], ["H", "2i", 0.4512, 0.1263, 0.2409], ["H", "2i", 0.4625, 0.2783, 0.136], ["Zn", "2i", 0.3347, 0.52, 0.4847], ["C", "2i", 0.0197, 0.7946, 0.0477], ["C", "2i", 0.042, 0.2667, 0.1221], ["C", "2i", 0.0463, 0.8443, 0.7957], ["C", "2i", 0.0579, 0.3189, 0.88], ["C", "2i", 0.1946, 0.4906, 0.9786], ["C", "2i", 0.2523, 0.5442, 0.148], ["C", "2i", 0.2719, 0.6344, 0.6264], ["C", "2i", 0.2859, 0.0448, 0.5098], ["C", "2i", 0.3124, 0.2747, 0.7121], ["C", "2i", 0.3936, 0.7281, 0.2592], ["C", "2i", 0.4035, 0.2377, 0.6163], ["C", "2i", 0.4537, 0.7753, 0.7882], ["O", "2i", 0.4152, 0.3414, 0.5132]], "relaxed_in": "r²SCAN+rVV10", "starting_structure": "a measured one from the Crystallography Open Database"}, "values": {"electron_mass_mₑ": 8.5, "electron_masses_by_direction_mₑ": {"at 14° from [1−11]": 4.1, "at 20° from the normal to the ac plane": 10, "at 13° from [10−1]": "over 50"}, "electron_density_of_states_mass_mₑ": 8.2, "effective_density_of_conduction_states_at_300_K_per_cm3": 5.9e+20, "conduction_bottom_at": "Γ", "distance_to_the_next_conduction_band_eV": 0.13, "hole_mass_mₑ": 5.3, "hole_masses_by_direction_mₑ": {"at 9° from [1−1−1]": 2.5, "at 20° from [110]": 8.9, "at 24° from [101]": 19}, "hole_density_of_states_mass_mₑ": 5.0, "effective_density_of_valence_states_at_300_K_per_cm3": 2.8e+20, "valence_top_at": "zone-boundary point k = (0.5, 0, 0)", "distance_to_the_next_valence_band_eV": 0.45}, "ground_state": {"method": "r²SCAN+rVV10", "program": "dft", "energy_above_hull_meV_per_atom": 121, "magnetic_order": "none"}, "notes_on_the_results": {"notes": ["Electrons, whose edge lies at Γ: 4.08 mₑ at 14° from [1−11], 10.1 at 20° from the normal to the ac plane and 120 at 13° from [10−1], with a harmonic mean of 8.53. Their density-of-states mass, with all bands and valleys, is 8.21 mₑ. At the edge's own wavevector, the next band lies 0.43 eV higher. Among the states within 0.1 eV of the edge, that vertical distance falls to about 0.13 eV.", "The remaining notes are on the crystal's structure and ground state.", "Its volume ends 7% smaller than in the measured structure from which it began. The calculation leaves out thermal and zero-point expansion.", "The crystal's relaxation began in space group P1 with 68 atoms in the primitive cell, and ended within 0.03 Å of the higher symmetry of space group P-1."], "on_the_method": {"known_error": "We have no test on crystals of molecules or on bands as narrow as its electrons' and holes', whose masses depend strongly on the functional, and whose real carriers often hop as small polarons."}}, "run_times": {"this_property": ["r²SCAN+rVV10 single point with band energies, 4 runs (68 atoms, 3×3×3 k-mesh): from 66 s to 2.8 min (both of those: bands at 320 k-points) on 16 vCPUs, summing to 7.8 min.", "BoltzTraP2, band interpolation and Boltzmann transport (68 atoms, 3 bands, 319 irreducible k-points): 2 s on 4 vCPUs (Intel Xeon).", "Together these used 2.1 vCPU-hours."]}}